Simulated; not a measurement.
{"what": "the Hf 4f and O 1s XPS lines at a defect", "defect": "a vacancy of O", "place": "6.1 Å into the amorphous HfO₂ from interface 1, monolayer WS₂ under amorphous HfO₂", "stack": "amorphous HfO₂ on monolayer WS₂", "series": ["XPS lines: the O vacancy in a stack of amorphous HfO₂ on monolayer WS₂, by its depth at interface 1, monolayer WS₂ under amorphous HfO₂"], "model": "The clean cell has 198 atoms and is 12.7 × 11.0 Å in the plane. It repeats 6 Å of monolayer WS₂ and 13 Å of amorphous HfO₂, with no vacuum. The periodic stack alternates unstrained monolayer WS₂ with amorphous HfO₂, whose outermost O atoms are 11 Å apart, across van der Waals gaps. One S atom has a weak bond of 2.9 Å to an exposed Hf. The oxide's faces have 2.9 hydroxyl groups per nm². The oxide was melted and quenched alone, between flat walls, on the learned potential NEP89, and then annealed on the learned potential PET-MAD, while a restraint kept the film from polarising along the normal. This one was chosen from 8 that r²SCAN+rVV10 relaxed, by their energies, gaps, built-in fields and odd coordinations. It was made with Mo, of which W then replaced all. r²SCAN+rVV10 aged it by keeping whichever of 294 local disturbances lowered it without ordering the glass further, and relaxed its atoms and its period. It is one model of many possible local structures.", "method": "XPS binding energies by ΔSCF in VASP 6.6.1, with plane waves to 420 eV and PAW potentials, in the screened hybrid HSE06, the meta-GGA r²SCAN and the GGA PBEsol, each self-consistent. A binding energy is the total energy with one core electron taken from one atom, less the ground state's, with the atoms held. The valence electrons relax about the hole. The hole is spherical and has no spin, and the other core electrons are frozen, so there are no multiplets, spin–orbit splittings, satellites or widths. The structures were relaxed beforehand in our DFT code's HSE06 with D3(BJ). The runs have the one k-point (¼, ¼, ¼). The electron leaves the cell, and the hole's periodic images are removed by this study's own solution of Komsa and Pasquarello's model, with the layers' calculated optical permittivities. That leaves a lone hole at its nearest interface, with the thick layer on each side going on for ever, and with any layer of under 8.5 Å between them as it is. No layer has free carriers. That model has 0.9 Å of vacuum on each side of the monolayer, which best fitted the calculated potential about holes in such stacks. The defect has the lowest form that a search found near its site, from starts that were built by rule or proposed by learned potentials. It's named as it was built, and its bonds show what it became. Only a few of the added and near atoms have a hole. Most near ones were picked for a bond to an added atom or for the largest change of their potential in our DFT code, so they aren't typical. Each charge has the spin that a search for lower electronic states found in our DFT code, and keeps it with the hole. Of the charges that stayed at the defect, those given are up to three that HSE06 has lowest as the Fermi level crosses the gap of monolayer WS₂, with the one at its top, and the neutral one of a bare O vacancy. None under −4 was tried, and those over +4 only for some impurities and added protons. The defect's own images are removed by that model too, with static permittivities, and its cell is lined up with the clean stack at the far atoms. The PAW files are H, Hf_sv_GW, O, S_GW and W_sv_GW. VASP's warning from BRMIX comes once, as a charged cell's run starts from neutral atoms' densities, and is harmless there. Where mixing didn't settle, a run went on by direct minimisation, and any error from FEXCP is that first try's.", "known_errors": "Against measurements, this study's HSE06 values (r²SCAN's at metals) were off on average by 0.32 eV (28.4%) in 55 shifts of atoms at interfaces or defects (with the right sign in 50 of the 51 of 0.3 eV or more), 0.33 eV (12.1%) in 16 shifts between layers (with the right sign in 16 of the 16 of 0.3 eV or more) and 0.42 eV (42% of a typical shift of 1 eV) in 38 lines counted from another element's or from a metal's Fermi level. Our marks are 25% with nine right signs in ten for each of the first two groups, and 0.5 eV for the third. By those, the first misses. Without GeO₂'s values, whose miss led us to change Ge's PAW file, the first group was 0.29 eV (26.6%) off, and the first misses. 49 more measured values have no calculated one. A measured peak's assignment to a bonding is itself often inferred, and some were measured on another shell, as Ga's and Ge's 3d. Of the shifts in the first two groups, O's 12 were 0.50 eV (32.1%) off. As a test of the frozen core, HSE06's shifts between gas molecules were set against all-electron ΔSCF in PySCF: Hf 4f was, on average over 3 shifts, 0.29 eV (21%) too large; O 1s was, on average over 15 shifts, 0.02 eV (1%) off. In r²SCAN, a cell of twice the area moved six shifts in three clean stacks by up to 0.04 eV (4% of a shift of 1 eV), and a 4 × 4 mesh of k-points by up to 0.01. A shift between two layers includes this model's interface dipole. Its error can only be judged from the band offsets, which have the functional's own error too. Over this study's defects the size checks average 0.02, 0.03 and 0.07 eV at charges 0, ±1 and ±2 (about 9, 3 and 6% of the initial-state changes), though far-reaching forms have none. At ±3 and ±4, where few have one, the correction for the defect's images averages 0.4 eV (25%). No higher charge has one, so those are the least sure. ", "notes": ["With the defect in charge +2, 10 bonds beyond the defect's own atoms have formed or broken, so the changes include a rearrangement of the stack."], "conventions": "A shift is positive where the binding energy is higher, and counts from a layer's mean line in the clean stack: Hf 4f and O 1s from that of the amorphous HfO₂. A mean line is that of the layer's regular inner atoms, with their mean initial state and the mean screening of up to three of them. A shift's initial-state part is that of the core's Kohn–Sham level in the ground state, and its final-state part is the rest, which comes from how the hole is screened. Each binding energy is calculated as a difference from the same line in a gas, and put on an absolute scale by the measured O 1s at 539.9 eV in H₂O (as given in Huang, J. Chem. Theory Comput., 20, 7990, 2024). A shift uses no measured value. The valence edge of monolayer WS₂ is the lone sheet's, at the layer's middle in the clean stack, in each functional's own bands, and a crystal's includes spin–orbit coupling. Its distance from this cell's last filled level is our DFT code's, with r²SCAN's for PBEsol. A measurement from the Fermi level is higher by that level's height over the edge. An IAO charge is an atom's charge in our DFT code's intrinsic atomic orbitals, in HSE06, without the hole. Atoms keep their numbers in the clean stack. A depth counts from the plane that divides two layers, which an interface's own atoms can lie on either side of. Interface 1 is monolayer WS₂ under amorphous HfO₂. Interface 2 is monolayer WS₂ over amorphous HfO₂. Added atoms follow the last. A change is an atom's binding energy with the defect, less its own in the clean stack. Places in Å count from the defect's centre, with z across the layers. A size check is what a cell of twice the area, relaxed again, would add to a line's initial-state part, going by the potential at that atom in our DFT code's HSE06. The values don't include it.", "mean_lines_of_the_clean_stack": [{"line": "Hf 4f", "layer": "amorphous HfO₂", "inner_atoms": 26, "of_which_a_hole_counts_in_the_mean": 3, "shift_eV": "the zero", "Hf 4f binding energy from the valence edge of monolayer WS₂, less that of gaseous HfF₄ from the vacuum, eV": {"HSE06": -10.35, "r²SCAN": -10.0, "PBEsol": -9.82}, "standard_deviation_of_their_initial_state_shifts_in_PBEsol_eV": 0.25, "slope_of_the_layer's_initial_state_shifts_along_z_in_PBEsol_eV_per_nm": 0.07, "part of the line that is screening by the other layers, in the continuum model, eV": 0.0}, {"line": "O 1s", "layer": "amorphous HfO₂", "inner_atoms": 63, "of_which_a_hole_counts_in_the_mean": 3, "shift_eV": "the zero", "O 1s binding energy from the valence edge of monolayer WS₂, eV": {"HSE06": 528.76, "r²SCAN": 529.04, "PBEsol": 529.35}, "standard_deviation_of_their_initial_state_shifts_in_PBEsol_eV": 0.26, "slope_of_the_layer's_initial_state_shifts_along_z_in_PBEsol_eV_per_nm": 0.07, "part of the line that is screening by the other layers, in the continuum model, eV": 0.0}], "the_same_atoms_in_the_clean_stack": [{"atom": "Hf88", "place": "5.4 Å into the amorphous HfO₂ from interface 1", "bonds_angstrom": {"O176": 2.071, "O159": 2.088, "O120": 2.105, "O110": 2.122, "O100": 2.147, "O104": 2.278, "O180": 2.334}, "iao_charge": 1.54, "Hf 4f shift, eV": {"HSE06": 0.18, "r²SCAN": 0.18, "PBEsol": 0.18}, "parts_of_PBEsol's_shift_eV": {"initial_state": 0.19, "final_state": -0.01}}, {"atom": "O111", "place": "4.1 Å into the amorphous HfO₂ from interface 2", "bonds_angstrom": {"Hf78": 1.99, "Hf84": 2.083, "Hf51": 2.088}, "bond_angles_degrees": [105, 107, 147], "iao_charge": -0.74, "O 1s shift, eV": {"HSE06": -0.22, "r²SCAN": -0.22, "PBEsol": -0.2}, "parts_of_PBEsol's_shift_eV": {"initial_state": -0.29, "final_state": 0.09}}, {"atom": "O130", "place": "6.6 Å into the amorphous HfO₂ from interface 2", "bonds_angstrom": {"Hf86": 1.923, "Hf72": 1.97}, "bond_angles_degrees": [136], "iao_charge": -0.72, "O 1s shift, eV": {"HSE06": -0.54, "r²SCAN": -0.49, "PBEsol": -0.5}, "parts_of_PBEsol's_shift_eV": {"initial_state": -0.45, "final_state": -0.05}}, {"atom": "O186", "place": "5.9 Å into the amorphous HfO₂ from interface 2", "bonds_angstrom": {"Hf71": 2.056, "Hf91": 2.091, "Hf52": 2.232, "Hf65": 2.297}, "iao_charge": -0.76, "O 1s shift, eV": {"HSE06": 0.32, "r²SCAN": 0.3, "PBEsol": 0.31}, "parts_of_PBEsol's_shift_eV": {"initial_state": 0.24, "final_state": 0.07}}], "with_the_defect": [{"charge": "+2", "net_spin_moment_mu_B": 0, "Fermi levels at which our DFT code's HSE06 has it lowest of the charges that stayed at the defect, in eV over the valence edge of monolayer WS₂ where that layer comes nearest, in a gap of 2.07 eV": [0.0, 2.07], "place": "6.2 Å into the amorphous HfO₂ from interface 1", "new_bonds_angstrom": {"Hf52–O143": 2.13, "Hf71–O104": 2.13, "Hf71–O111": 2.12, "Hf80–O147": 2.24, "Hf84–O180": 2.42, "Hf86–O106": 2.7, "Hf93–O130": 2.3}, "broken_bonds_angstrom": {"Hf49–O189": 3.44, "Hf59–O180": 3.52, "Hf65–O182": 3.19, "Hf71–O107": 3.5, "Hf71–O186": 3.17, "Hf79–O120": 3.2, "Hf81–O96": 2.86, "Hf82–O136": 3.57}, "atoms_with_a_hole": [{"atom": "Hf88", "which": "2.4 Å from the defect's centre", "place": "5.6 Å into the amorphous HfO₂ from interface 1", "bonds_angstrom": {"O120": 2.049, "O176": 2.081, "O180": 2.096, "O100": 2.119, "O110": 2.17, "O104": 2.227}, "iao_charge": 1.6, "Hf 4f shift, eV": {"HSE06": 1.0, "r²SCAN": 0.93, "PBEsol": 0.86}, "parts_of_PBEsol's_shift_eV": {"initial_state": 0.92, "final_state": -0.06}, "change_eV": {"HSE06": 0.82, "r²SCAN": 0.75, "PBEsol": 0.69}, "parts_of_PBEsol's_change_eV": {"initial_state": 0.73, "final_state": -0.04}}, {"atom": "O111", "which": "4.2 Å from the defect's centre", "place": "4.1 Å into the amorphous HfO₂ from interface 2", "bonds_angstrom": {"Hf78": 2.059, "Hf71": 2.117, "Hf51": 2.165, "Hf84": 2.44}, "iao_charge": -0.75, "O 1s shift, eV": {"HSE06": 0.67, "r²SCAN": 0.63, "PBEsol": 0.62}, "parts_of_PBEsol's_shift_eV": {"initial_state": 0.62, "final_state": 0.0}, "change_eV": {"HSE06": 0.9, "r²SCAN": 0.86, "PBEsol": 0.82}, "parts_of_PBEsol's_change_eV": {"initial_state": 0.91, "final_state": -0.09}}, {"atom": "O130", "which": "3.5 Å from the defect's centre", "place": "6.7 Å into the amorphous HfO₂ from interface 1", "bonds_angstrom": {"Hf86": 2.0, "Hf72": 2.029, "Hf93": 2.299}, "bond_angles_degrees": [94, 103, 131], "iao_charge": -0.75, "O 1s shift, eV": {"HSE06": 0.42, "r²SCAN": 0.39, "PBEsol": 0.34}, "parts_of_PBEsol's_shift_eV": {"initial_state": 0.36, "final_state": -0.02}, "change_eV": {"HSE06": 0.96, "r²SCAN": 0.89, "PBEsol": 0.84}, "parts_of_PBEsol's_change_eV": {"initial_state": 0.81, "final_state": 0.03}}, {"atom": "O186", "which": "2.3 Å from the defect's centre", "place": "6.3 Å into the amorphous HfO₂ from interface 2", "bonds_angstrom": {"Hf91": 2.108, "Hf52": 2.142, "Hf65": 2.177}, "bond_angles_degrees": [101, 103, 105], "iao_charge": -0.81, "O 1s shift, eV": {"HSE06": -0.06, "r²SCAN": -0.08, "PBEsol": -0.12}, "parts_of_PBEsol's_shift_eV": {"initial_state": 0.0, "final_state": -0.12}, "change_eV": {"HSE06": -0.38, "r²SCAN": -0.37, "PBEsol": -0.43}, "parts_of_PBEsol's_change_eV": {"initial_state": -0.24, "final_state": -0.19}}], "near_atoms_angstrom": {"O104": [1.59, -1.16, 1.16], "O186": [-2.03, -0.26, 1.01], "O110": [1.05, -1.48, -1.52], "Hf88": [2.31, 0.02, -0.59], "O168": [-1.15, 1.08, -1.95], "O179": [1.33, 1.72, 1.54], "O107": [-1.08, 2.35, 0.67], "Hf71": [0.67, 0.05, 2.64], "Hf52": [-2.5, -0.32, -1.08], "O100": [1.64, 1.87, -1.37], "Hf58": [-0.22, 2.74, -1.13], "O151": [-0.94, 1.33, 3.06], "O130": [0.05, -3.5, 0.54], "O185": [-0.1, -1.83, 3.1], "Hf65": [-2.75, 1.7, 1.62], "O95": [-1.95, -1.15, -2.85], "Hf93": [1.93, -3.18, -0.74], "O111": [2.66, 0.37, 3.28]}, "PBEsol's initial-state changes of the near atoms' lines, with no hole, eV": {"O104 1s": 0.53, "O186 1s": -0.24, "O110 1s": 0.54, "Hf88 4f": 0.73, "O168 1s": 0.41, "O179 1s": 0.44, "O107 1s": 0.3, "Hf71 4f": 0.11, "Hf52 4f": -0.1, "O100 1s": 0.42, "Hf58 4f": 0.22, "O151 1s": 0.15, "O130 1s": 0.81, "O185 1s": 0.38, "Hf65 4f": 0.09, "O95 1s": 0.36, "Hf93 4f": 0.6}}, {"charge": "0", "net_spin_moment_mu_B": 0, "Fermi levels at which our DFT code's HSE06 has it lowest of the charges that stayed at the defect, in eV over the valence edge of monolayer WS₂ where that layer comes nearest, in a gap of 2.07 eV": "none", "place": "6.2 Å into the amorphous HfO₂ from interface 1", "new_bonds_angstrom": {"Hf52–O143": 2.29}, "atoms_with_a_hole": [{"atom": "Hf88", "which": "2.1 Å from the defect's centre", "place": "5.4 Å into the amorphous HfO₂ from interface 1", "bonds_angstrom": {"O176": 2.062, "O100": 2.1, "O110": 2.125, "O120": 2.126, "O104": 2.259, "O180": 2.364}, "iao_charge": 1.27, "Hf 4f shift, eV": {"HSE06": -0.53, "r²SCAN": -0.5, "PBEsol": -0.34}, "parts_of_PBEsol's_shift_eV": {"initial_state": 0.14, "final_state": -0.48}, "change_eV": {"HSE06": -0.71, "r²SCAN": -0.67, "PBEsol": -0.52}, "parts_of_PBEsol's_change_eV": {"initial_state": -0.04, "final_state": -0.48}, "size_check_eV": 0.0}, {"atom": "O111", "which": "4.4 Å from the defect's centre", "place": "4.1 Å into the amorphous HfO₂ from interface 2", "bonds_angstrom": {"Hf78": 1.989, "Hf84": 2.081, "Hf51": 2.084}, "bond_angles_degrees": [105, 107, 148], "iao_charge": -0.74, "O 1s shift, eV": {"HSE06": -0.27, "r²SCAN": -0.26, "PBEsol": -0.23}, "parts_of_PBEsol's_shift_eV": {"initial_state": -0.31, "final_state": 0.08}, "change_eV": {"HSE06": -0.04, "r²SCAN": -0.04, "PBEsol": -0.03}, "parts_of_PBEsol's_change_eV": {"initial_state": -0.02, "final_state": -0.01}, "size_check_eV": 0.0}, {"atom": "O130", "which": "3.7 Å from the defect's centre", "place": "6.6 Å into the amorphous HfO₂ from interface 2", "bonds_angstrom": {"Hf86": 1.934, "Hf72": 1.959}, "bond_angles_degrees": [139], "iao_charge": -0.73, "O 1s shift, eV": {"HSE06": -0.64, "r²SCAN": -0.59, "PBEsol": -0.58}, "parts_of_PBEsol's_shift_eV": {"initial_state": -0.52, "final_state": -0.06}, "change_eV": {"HSE06": -0.1, "r²SCAN": -0.09, "PBEsol": -0.08}, "parts_of_PBEsol's_change_eV": {"initial_state": -0.07, "final_state": -0.01}, "size_check_eV": 0.08}, {"atom": "O186", "which": "2.4 Å from the defect's centre", "place": "6.1 Å into the amorphous HfO₂ from interface 2", "bonds_angstrom": {"Hf71": 2.066, "Hf91": 2.124, "Hf52": 2.272, "Hf65": 2.341}, "iao_charge": -0.77, "O 1s shift, eV": {"HSE06": 0.28, "r²SCAN": 0.28, "PBEsol": 0.29}, "parts_of_PBEsol's_shift_eV": {"initial_state": 0.39, "final_state": -0.1}, "change_eV": {"HSE06": -0.03, "r²SCAN": -0.02, "PBEsol": -0.01}, "parts_of_PBEsol's_change_eV": {"initial_state": 0.15, "final_state": -0.16}, "size_check_eV": -0.01}], "near_atoms_angstrom": {"Hf88": [1.96, -0.03, -0.71], "Hf71": [-0.26, 0.29, 2.1], "O186": [-2.08, -0.18, 1.24], "Hf52": [-2.25, -0.21, -1.02], "O110": [1.03, -1.64, -1.73], "O107": [-1.11, 2.31, 0.92], "O104": [1.95, -1.75, 0.75], "Hf58": [-0.28, 2.63, -0.95], "O100": [1.62, 1.98, -1.21], "O168": [-1.28, 1.33, -2.19], "O179": [1.15, 1.77, 1.95], "O185": [-0.1, -1.68, 2.81], "O176": [3.3, 0.48, 0.77], "O95": [-1.91, -1.06, -2.82], "O108": [-3.16, -1.94, -0.23], "O174": [-3.46, 1.35, -0.33], "O130": [-0.33, -3.65, 0.75], "O111": [2.96, 0.34, 3.25]}, "PBEsol's initial-state changes of the near atoms' lines, with no hole, eV": {"Hf88 4f": -0.04, "Hf71 4f": -0.06, "O186 1s": 0.15, "Hf52 4f": 0.03, "O110 1s": 0.08, "O107 1s": 0.12, "O104 1s": 0.1, "Hf58 4f": -0.06, "O100 1s": 0.11, "O168 1s": 0.12, "O179 1s": 0.05, "O185 1s": -0.03, "O176 1s": 0.02, "O95 1s": 0.08, "O108 1s": 0.0, "O174 1s": 0.12, "O130 1s": -0.07}}], "agreement_of_the_functionals_on_the_changes": {"margin": 0.1, "all methods": {"on_each_atom's_sign": {"agree": 5, "disagree": 0, "too_close_to_tell": 3}, "on_each_pair's_order": {"agree": 22, "disagree": 0, "too_close_to_tell": 6}}, "r²SCAN against HSE06": {"on_each_atom's_sign": {"agree": 5, "disagree": 0, "too_close_to_tell": 3}, "on_each_pair's_order": {"agree": 23, "disagree": 0, "too_close_to_tell": 5}, "mean_difference": -0.0138, "mean_absolute_difference_as_percent_of_the_mean_size": 6.3, "mean_absolute_difference_in_changes_between_atoms_as_percent_of_their_mean_size": 6.4}, "PBEsol against HSE06": {"on_each_atom's_sign": {"agree": 5, "disagree": 0, "too_close_to_tell": 3}, "on_each_pair's_order": {"agree": 22, "disagree": 0, "too_close_to_tell": 6}, "mean_difference": -0.0175, "mean_absolute_difference_as_percent_of_the_mean_size": 15.7, "mean_absolute_difference_in_changes_between_atoms_as_percent_of_their_mean_size": 15.8}}, "median minutes for one hole on 32 CPUs, with each functional starting from the last one's orbitals": {"PBEsol": 5.0, "r²SCAN": 5.0, "HSE06": 27.3}, "run_times": ["single points of the ground state in VASP, in PBEsol, then r²SCAN, then HSE06, 3 runs (197 to 198 atoms): 1,745 to 2,651 s each on 32 vCPUs (AMD EPYC, Intel Xeon).", "single points with a core hole in VASP, in PBEsol, then r²SCAN, then HSE06, 17 runs (197 to 198 atoms): 1,378 to 3,169 s each on 32 vCPUs (AMD EPYC, Intel Xeon)."]}